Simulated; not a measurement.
{"formula": "LiSrLa3FeO8", "space_group": "Amm2", "property": "altermagnetism and spin splitting", "method": {"name": "r²SCAN+U (U = 2.5 eV on Fe)", "program": "dft", "known_error": "Its classing of a given order agreed with a second analysis for all 137 antiferromagnets in our tests, so it is as sure as the calculated order and structure."}, "notes": ["These values belong to the calculated collinear order, which may well not be the real one, and another order would have others.", "The remaining notes are on the crystal's structure and ground state.", "In our tests on oxides, the gap in r²SCAN with a U missed measured ones by 0.5 eV on average, and was about as often too wide as too narrow.", "r²SCAN+U can choose the wrong magnetic order, or give one to a crystal that really has none."], "values": {"is_altermagnet": false, "largest_spin_moment_within_a_sphere_μB": 3.15}, "structure": {"cell": {"a": 5.321, "b": 5.32, "c": 12.962}, "sites": [["Li", "2a", 0, 0, 0], ["Sr", "2b", 0.5, 0, 0.1295], ["La", "2a", 0, 0, 0.3465], ["La", "2a", 0, 0, 0.6282], ["La", "2b", 0.5, 0, 0.8504], ["Fe", "2b", 0.5, 0, 0.4877], ["O", "2a", 0, 0, 0.1673], ["O", "2a", 0, 0, 0.8075], ["O", "2b", 0.5, 0, 0.3211], ["O", "2b", 0.5, 0, 0.6641], ["O", "8f", 0.2568, 0.2408, 0.4861]], "relaxed_in": "r²SCAN+U (U = 2.5 eV on Fe)", "starting_structure": "a calculated one from the Materials Project"}, "ground_state": {"method": "r²SCAN+U", "program": "dft", "energy_above_hull_meV_per_atom": 0, "magnetic_order": "antiferromagnetic"}, "notes_on_the_results": {"notes": ["In the calculated order, spins are opposed in all of the Fe–Fe pairs at 5.32 Å and in half at 7.01 Å. The real crystal's pattern can be another.", "It isn't an altermagnet, since a translation takes one spin's atoms to the other's, which makes the two spins' bands the same at every k-point. None of the orders that were searched is one."]}}